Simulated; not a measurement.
{"formula": "TmPt2Si", "space_group": "Pnma", "property": "orbital make-up of the electronic states", "method": {"name": "r²SCAN, with Löwdin's projections of the states", "program": "our DFT code", "known_error": "In our tests on 61 crystals, our DFT code and VASP agreed within 0.05 eV on a centre and 1 point on a share nine times in ten, but another choice of orbitals often changes a share by 10 to 60% of itself, and typically moves a centre by 0.1 eV, or by 0.3 for an early metal's d and 0.7 for a metal's p."}, "notes": ["Our DFT code projects the states on free atoms' orbitals, made orthogonal by Löwdin's method, and our own script averages over energy, so counts and shares are approximate.", "A shell's centre is the mean energy of the middle 80% of its filled states, over all its element's atoms, and its marks are the means around their 10% and 90% points. Its count includes its share of the bonds, so a formally empty shell has one too.", "Energies are from the Fermi level, and states are counted down to −12 eV, or −17 for Tm 5d and Si 3p. A shell may have gaps between its marks, so its centre is a mean and needn't be a level. Weight in a distant band can pull a mark far out, and the centre too.", "Densities of states are of both spins, and are converged to about 5%, except beside narrow peaks and in dips. Those at the Fermi level are averaged over about 0.1 eV, so beside a steep edge they take in its tail.", "The rest of the states lies in shells that aren't named, such as most elements' outer s, or in no orbital, as between the atoms. Most metals' empty p shells aren't projected on, so their neighbours' counts and shares take in part of that weight.", "The d shell of Tm is wide enough to take in part of the neighbours' states, so its weight in the filled states and at the Fermi level can be too high.", "These states are calculated without spin–orbit coupling, which would split Pt 5d.", "The remaining notes are on the crystal's structure and ground state.", "Tm is calculated as trivalent, with its 4f electrons held in the core, so their moment and levels are left out. Its PAW file is pslibrary's, regenerated with an added f projector that was set by agreement with VASP.", "The ground state's values with spin–orbit coupling are our DFT code's without it, plus the changes that VASP finds in r²SCAN, since our DFT code can't add it with our PAW files that hold 4f electrons in the core."], "values": {"filled_shells": {"Tm 5d": {"electrons_per_atom": 2.1, "centre_eV": -3.4, "lower_mark_eV": -7.7, "upper_mark_eV": -0.5}, "Pt 5d": {"electrons_per_atom": 9.0, "centre_eV": -4.01, "lower_mark_eV": -6.1, "upper_mark_eV": -2.0}, "Si 3p": {"electrons_per_atom": 2.9, "centre_eV": -4.56, "lower_mark_eV": -7.3, "upper_mark_eV": -1.0}}, "states_at_the_fermi_level_per_eV_per_atom": 0.34, "mean_states_per_eV_per_atom_in_ranges_from_the_fermi_level": {"−1.5 to 0 eV": 0.39, "−0.3 to 0 eV": 0.31, "0 to 0.3 eV": 0.36, "0 to 1.5 eV": 0.33}, "shares_at_the_fermi_level_percent": {"Tm 5d": 32, "Pt 5d": 23, "Si 3p": 19, "the rest": 26}, "states_at_the_fermi_level_per_eV_per_atom_of_its_element": {"Tm 5d": 0.44, "Pt 5d": 0.16, "Si 3p": 0.25}}, "structure": {"cell": {"a": 7.198, "b": 6.916, "c": 5.456}, "sites": [["Tm", "4c", 0.0258, 0.25, 0.1374], ["Pt", "8d", 0.1829, 0.0503, 0.5904], ["Si", "4c", 0.3802, 0.25, 0.8641]], "relaxed_in": "r²SCAN", "starting_structure": "a calculated one from the Materials Project"}, "ground_state": {"method": "r²SCAN", "program": "our DFT code", "energy_above_hull_meV_per_atom": 0, "magnetic_order_without_4f_moments": "none"}, "notes_on_the_results": {"notes": ["Within 1.5 eV of the Fermi level the density of states, per eV and atom and averaged over about 0.1 eV, is highest (0.56) at the lower end of that range. Within 1.5 eV of the Fermi level it is lowest (0.25) at +0.95 eV."]}, "run_times": {"this_property": ["Our DFT code, r²SCAN single point with density of states (16 atoms, 175 k-points, 1,080-point k-mesh for the density of states): 45 s on 16 vCPUs (AMD EPYC)."]}}